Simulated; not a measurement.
{"formula": "MgCd4Te5", "space_group": "R3m", "property": "self-trapping of a carrier as a small polaron", "of": {"carrier": "electron"}, "method": {"name": "r²SCAN+rVV10 supercell at one k-point, searched from several distortions in PBEsol, with the carrier's self-interaction avoided by taking its energy from an orbital of the distorted, neutral cell and its forces from a run with a twentieth of it", "program": "VASP 6.6.1, with our DFT code for the permittivities", "known_error": "In 34 cases in oxides and halides, of which only three were free holes, it agreed with measurement on whether a carrier traps itself."}, "notes": ["A starting distortion around a single atom was calculated for Cd, and for no other element. A lower state may have been missed, since the starting structures covered three of the four sites of Cd.", "Only a few of the crystal's bonds and sites were distorted, so a trap elsewhere isn't ruled out.", "The values leave out spin–orbit coupling.", "The remaining notes are on the crystal's structure and ground state.", "The gap in r²SCAN+rVV10 is typically 20 to 30% too narrow, by our tests.", "With spin–orbit coupling a gap in r²SCAN+rVV10 is usually too narrow, so it needn't be nearer the real one than the gap without."], "structure": {"cell": {"a": 4.601, "c": 56.287}, "sites": [["Mg", "3a", 0, 0, 0], ["Cd", "3a", 0, 0, 0.1998], ["Cd", "3a", 0, 0, 0.3991], ["Cd", "3a", 0, 0, 0.6001], ["Cd", "3a", 0, 0, 0.7995], ["Te", "3a", 0, 0, 0.1496], ["Te", "3a", 0, 0, 0.3488], ["Te", "3a", 0, 0, 0.5499], ["Te", "3a", 0, 0, 0.7493], ["Te", "3a", 0, 0, 0.9504]], "relaxed_in": "r²SCAN+rVV10", "starting_structure": "a calculated one from the Alexandria database"}, "values": {"trapping_energy_eV": 0.0}, "ground_state": {"method": "r²SCAN+rVV10", "program": "our DFT code", "energy_above_hull_meV_per_atom": 1, "magnetic_order": "none"}, "notes_on_the_results": {"notes": ["The supercell has 70 atoms, and its images lie 12.2 Å apart. In that cell, at one mean-value k-point, away from Γ, VASP relaxed three starting distortions with PBEsol, in which none bound the electron, and then the likeliest of them with r²SCAN+rVV10. In r²SCAN+rVV10, at that k-point, the undistorted cell's lowest empty orbital is 54% on Te and 46% on Cd, counting only what lies within spheres about the atoms, which would miss much of it if it is s-like.", "No self-trapped electron was found. From the likeliest starting structure it spread too far to count as localised in both functionals, even when the forces that it exerts on the atoms were artificially increased. So the trapping energy is given as 0. A large polaron, wider than the cell, isn't ruled out."]}, "run_times": {"this_property": ["Our DFT code, r²SCAN single point, 2 runs (10 atoms): 10 s (25 k-points) and 19 s (128 k-points) on 4 vCPUs (AMD EPYC).", "Our DFT code, r²SCAN single point with band energies, 2 runs (10 atoms, 25 k-points): 15 s (bands at 7 k-points) and 26 s (bands at 35 k-points) on 4 vCPUs (AMD EPYC).", "Our DFT code, r²SCAN DFPT Γ-point phonons, permittivity and Born charges with their ground state (10 atoms, 100 k-points, further k-points of its own for the field's response): 2.1 min on 16 vCPUs (AMD EPYC).", "pydefect, finite-size charge corrections: 3 s on 4 vCPUs (AMD EPYC)."]}}